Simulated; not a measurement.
{"formula": "Sm3InN", "space_group": "Pm-3m", "property": "electric field gradients and quadrupole couplings", "method": {"name": "r²SCAN", "program": "our DFT code", "known_error": "In our tests on 74 crystals, 83 quadrupole couplings of various elements lay typically 10% from the measured ones, and within 25% four times in five, though small ones can be far off."}, "notes": ["The gradients are for atoms at rest. Vzz is the tensor's principal value of largest size.", "Spin–orbit coupling is left out, which can move the gradients at and beside In. In our tests it moved some heavy elements' by next to nothing, and Bi's in Bi₂Se₃ by over half.", "In our tests on five metals of lanthanides with 4f in the core, each relaxed in both codes, our DFT code's and VASP's gradients at atoms other than the lanthanide and Pt differed by up to a quarter, and small ones and their asymmetries by more.", "The remaining notes are on the crystal's structure and ground state.", "Sm is calculated as trivalent, with its 4f electrons held in the core, so their moment and levels are left out. Its PAW file is pslibrary's, regenerated with an added f projector that was set by agreement with VASP."], "values": {"sites": {"Sm": {"Vzz_1e21_V_per_m2": null}, "In": {"Vzz_1e21_V_per_m2": 0.0}, "N": {"Vzz_1e21_V_per_m2": 0.0}}}, "structure": {"cell": {"a": 4.936}, "sites": [["Sm", "3c", 0, 0.5, 0.5], ["In", "1a", 0, 0, 0], ["N", "1b", 0.5, 0.5, 0.5]], "relaxed_in": "r²SCAN", "starting_structure": "a measured one from the Crystallography Open Database"}, "ground_state": {"method": "r²SCAN", "program": "our DFT code", "energy_above_hull_meV_per_atom": 0, "magnetic_order_without_4f_moments": "none"}, "notes_on_the_results": {"notes": ["In 10²¹ V/m², Vzz comes out as −30.7 (asymmetry 0.00) at Sm. That isn't given as a value, since the 4f electrons are frozen as a round shell, which leaves out their own gradient."]}, "run_times": {"this_property": ["Our DFT code, r²SCAN single point with electric field gradients, 2 runs (5 atoms): 7 s (1,458 k-points) and 11 s (3,456 k-points) on 4 vCPUs (AMD EPYC)."]}}